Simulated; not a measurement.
{"formula": "TiCo", "space_group": "Pm-3m", "property": "relaxed structure and ground state", "method": {"name": "revPBE", "program": "dft", "in_general": "The crystal is relaxed with density functional theory in a plane-wave PAW code, using revPBE, a GGA functional, with spin. DFT starts from a learned potential's guess (PET-MAD or PET-OMat) where that lies near the starting structure, and from the starting structure too where the guess goes far. A few collinear magnetic orders are tried wherever a moment survives, and the relaxation keeps the starting symmetry unless such an order lowers it. All this is at 0 K, for perfectly ordered crystals, without zero-point energy, spin–orbit coupling, a Hubbard U or long-range dispersion forces."}, "structure": {"cell": {"a": 3.006}, "sites": [["Ti", "1a", 0, 0, 0], ["Co", "1b", 0.5, 0.5, 0.5]], "relaxed_in": "revPBE", "starting_structure": "a calculated one from the Materials Project", "before_relaxation": {"space_group": "Pm-3m", "cell": {"a": 2.986}, "sites": [["Ti", "1a", 0, 0, 0], ["Co", "1b", 0.5, 0.5, 0.5]]}}, "values": {"volume_Å3_per_atom": 13.58, "density_g_per_cm3": 6.53, "formation_energy_eV_per_atom": -0.391, "band_gap_eV": 0.0, "magnetic_order": "ferromagnetic", "net_spin_moment_μB_per_formula_unit": 0.89, "largest_atomic_spin_moment_μB": 1.05}, "notes_on_the_results": {"notes": ["Relaxed TiCo: space group Pm-3m, 2 atoms in the primitive cell, 13.58 Å³ per atom, 6.53 g/cm³", "Neighbours: Ti has 8 Co at 2.60 Å and 6 Ti at 3.01 Å. Co has 8 Ti at 2.60 Å and 6 Co at 3.01 Å.", "Formation energy: −0.391 eV per atom, from hcp Ti (space group P6_3/mmc) and ferromagnetic hcp Co (space group P6_3/mmc).", "Magnetism: ferromagnetic, with a net moment of 0.89 μB per formula unit (μ₀M = 0.381 T). The moments within atomic spheres, whose radii are about 0.4 of each atom's shortest bond and so grow with it, are Ti −0.07, Co 1.05 μB.", "This is the lowest state found from seven collinear starts. On the structure relaxed from parallel spins, rougher runs with fewer k-points give the states these energies in meV per Co, by the share of Co–Co pairs that are opposed: parallel, 0; 1/6 at 3.01 Å, +22; 1/3 at 3.01 Å, +38; 2/3 at 3.01 Å (0.8 μB on Co), +45; all at 3.01 Å (0.7 μB on Co), +47. With each relaxed and with the full k-points, the best other state lies 9.1 meV per Co higher. The best other state turns over less often than the simplest orders do, as with two layers up and two down, or unevenly, as with one spin in four. The lowest of those simplest orders lies at +35 meV per Co with the full k-points. The list leaves out further states, from +49 up.", "Band gap (revPBE): none, so it is a metal. The density of states at the Fermi level, averaged over about 0.1 eV, is 0.77 per eV per atom. Its spin polarisation is 67%, in favour of the majority spin."]}, "run_times": {"this_calculation": ["revPBE single point, 8 runs: from 6 s (2 atoms, 500 k-points, spin-polarised) to 19 s (8 atoms, 512 k-points, spin-polarised, light settings) on 4 vCPUs (Intel Xeon), summing to 90 s.", "revPBE single point (8 atoms, 2,048 k-points, spin-polarised): 16 s on 16 vCPUs (Intel Xeon).", "revPBE relaxation, 5 runs (spin-polarised): from 8 s (2 atoms, 3,456 k-points, 5 steps) to 21 s (2 atoms, 8,192 k-points, 4 steps) on 4 vCPUs (Intel Xeon), summing to 84 s.", "revPBE relaxation (4 atoms, 3,872 k-points, spin-polarised, 5 steps): 15 s on 16 vCPUs (Intel Xeon).", "revPBE single point with band energies (2 atoms, 8,192 k-points, bands at 288 k-points, spin-polarised): 9 s on 4 vCPUs (Intel Xeon).", "Together these used 20 vCPU-minutes."]}}